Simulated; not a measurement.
{"formula": "VPt2Au", "space_group": "P4/mmm", "property": "orbital make-up of the electronic states", "method": {"name": "r²SCAN, with Löwdin's projections of the states", "program": "our DFT code", "known_error": "In our tests on 61 crystals, our DFT code and VASP agreed within 0.05 eV on a centre and 1 point on a share nine times in ten, but another choice of orbitals often changes a share by 10 to 60% of itself, and typically moves a centre by 0.1 eV, or by 0.3 for an early metal's d and 0.7 for a metal's p."}, "notes": ["Our DFT code projects the states on free atoms' orbitals, made orthogonal by Löwdin's method, and our own script averages over energy, so counts and shares are approximate.", "A shell's centre is the mean energy of the middle 80% of its filled states, over all its element's atoms, and its marks are the means around their 10% and 90% points. Its count includes its share of the bonds, so a formally empty shell has one too.", "Energies are from the Fermi level, and states are counted down to −12 eV, or −17 for V 3d. A shell may have gaps between its marks, so its centre is a mean and needn't be a level. Weight in a distant band can pull a mark far out, and the centre too.", "Densities of states are of both spins, and are converged to about 5%, except beside narrow peaks and in dips. Those at the Fermi level are averaged over about 0.1 eV, so beside a steep edge they take in its tail.", "The rest of the states lies in shells that aren't named, such as most elements' outer s, or in no orbital, as between the atoms. Most metals' empty p shells aren't projected on, so their neighbours' counts and shares take in part of that weight.", "These states are calculated without spin–orbit coupling, which would split Au 5d and Pt 5d.", "The remaining notes are on the crystal's structure and ground state.", "A non-collinear magnetic order, of which none was calculated, may be lower.", "r²SCAN can give a metal moments that are too large, or that the real one lacks, and can choose the wrong order."], "caution": "The crystal's structure or ground state is in some doubt; see the notes after the results.", "structure": {"cell": {"a": 2.777, "c": 7.975}, "sites": [["V", "1a", 0, 0, 0], ["Pt", "2h", 0.5, 0.5, 0.2239], ["Au", "1b", 0, 0, 0.5]], "relaxed_in": "r²SCAN", "starting_structure": "a calculated one from the Alexandria database"}, "values": {"filled_shells": {"V 3d": {"electrons_per_atom": 3.8, "centre_eV": -2.19, "lower_mark_eV": -5.2, "upper_mark_eV": -0.3}, "Pt 5d": {"electrons_per_atom": 9.0, "centre_eV": -3.65, "lower_mark_eV": -5.9, "upper_mark_eV": -1.4}, "Au 5d": {"electrons_per_atom": 9.7, "centre_eV": -4.33, "lower_mark_eV": -6.4, "upper_mark_eV": -2.0}}, "states_at_the_fermi_level_per_eV_per_atom": 0.72, "mean_states_per_eV_per_atom_in_ranges_from_the_fermi_level": {"−1.5 to 0 eV": 0.77, "−0.3 to 0 eV": 0.74, "0 to 0.3 eV": 0.68, "0 to 1.5 eV": 0.64}, "shares_at_the_fermi_level_percent": {"V 3d": 47, "Pt 5d": 28, "Au 5d": 7, "the rest": 18}, "states_at_the_fermi_level_per_eV_per_atom_of_its_element": {"V 3d": 1.34, "Pt 5d": 0.4, "Au 5d": 0.21}}, "ground_state": {"method": "r²SCAN", "program": "our DFT code", "energy_above_hull_meV_per_atom": 49, "magnetic_order": "antiferromagnetic"}, "notes_on_the_results": {"notes": ["Within 1.5 eV of the Fermi level the density of states, per eV and atom and averaged over about 0.1 eV, is highest (0.94) at −0.90 eV. Within 1.5 eV of the Fermi level it is lowest (0.39) at +0.65 eV.", "The remaining notes are on the crystal's structure and ground state.", "In its magnetic order, a distortion strains the crystal by up to 0.5% and shifts atoms by up to 0.03 Å, which is averaged out in the structure that is given."]}, "run_times": {"this_property": ["Our DFT code, r²SCAN single point with density of states (16 atoms, 245 k-points, 1,764-point k-mesh for the density of states, spin-polarised): 9.4 min on 16 vCPUs (AMD EPYC)."]}}